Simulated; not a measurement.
{"fragment": "Rh(cod)Cp", "formula": "RhC13H17", "covered_by": "H*, 16 in the cell, or 10.2 a nm²", "abbreviations": {"cod": "1,5-cyclooctadiene, C8H12", "Cp": "cyclopentadienyl, C5H5"}, "face": "Rh(111)", "about": "Part of a network of reactions for the thermal atomic layer deposition of Rh on itself. The slab was cut from the crystal at rev-vdW-DF2's lattice (a = 3.811 Å), and is 6.6 Å thick, with its lowest 50% of atoms held. In rev-vdW-DF2's tests of this slab with Cl, CO and an adatom, a finer k-mesh than the energies' moved an energy of adsorption by up to 0.01 eV (0.6%), a wider cell (where the site was the same) by 0.04 eV (2.1%), and more held layers by 0.06 eV (3.0%), where the percentages are of those energies' mean size. The clean slab has no moment in rev-vdW-DF2, but r²SCAN+rVV10 has a magnetic state that is 3 meV an atom lower, which isn't used.", "method": "Plane-wave PAW DFT in our DFT code. rev-vdW-DF2 made the structures and vibrations, from starts that learned potentials proposed, and r²SCAN+rVV10, optB88-vdW and RPBE are single points on those structures. optB88-vdW is close kin to rev-vdW-DF2, so their agreement shows little. RPBE has no dispersion, so it binds large fragments too weakly, to the slab and to each other. A star marks what is adsorbed. Energies are electronic, with no zero-point energy unless they say so. PET-MAD ran with D3 dispersion. The slab is Rh100, with its lowest 50 atoms held, in a cell of 1.57 nm² by 27.5 Å, with a dipole correction. Its k-mesh is 2×2 shifted for structures and 3×3 for energies, which are extrapolated from a Gaussian smearing of 0.2 eV. Each energy had a search for lower electronic states. rev-vdW-DF2's also tested for a magnet, and the other methods have spin only where it found one. In a bond or a structure the slab's atoms are marked (s) and the layer's (l), and z is from the slab's highest atom under the layer alone. Atoms count as bonded within 1.22 times the sum of their covalent radii plus 0.1 Å, and hollows of different stacking aren't told apart. Wavenumbers are with the slab held still, so by the reduced mass the stretch of a bond to one of its atoms is too low, by up to about half where that atom is much the lighter. The layer is held still too, so the stretch of a heavy atom's bond to one of its light atoms can be several times too low. The layer's copies are spectators, and whatever the equation names is added to them. Every structure has that same count, which stay whole on the slab but are arranged anew, and its energy is taken against the layer alone, as its own search arranged it, which needn't be the lowest way. What is added can squeeze the spectators into the rest of a small cell, which can cost more than on a wide face at this coverage. Only a metal atom that is added, bare or in a complex, may bond to spectators, and not if one of its ligands is their like. Any other bond to one counts as another species, and so as another step. Whether such a layer would form, or last at a process's temperature, isn't tested here.", "the_layer_alone_in_rev-vdW-DF2": {"copies_by_their_bonds": {"H to 3 Rh": 16}}, "known_errors": ["Against 9 binding energies of H, O and small molecules on Ru, Rh and Ir, derived from measurements, the mean absolute error was 0.33 eV (29% of the mean size) in rev-vdW-DF2, 0.49 (43%) in r²SCAN+rVV10, 0.33 (29%) in optB88-vdW and 0.29 (25%) in RPBE. In rev-vdW-DF2, all of them were too strong. RPBE's error is mostly that of NH₃ and two alkanes, which it binds too weakly or not at all. In rev-vdW-DF2, 7 differences between them of over 0.2 eV (0.61 on average) were 25% off, and 100% had the right sign. So rev-vdW-DF2 missed our pass mark (0.2 eV and 25%, with differences under 50% off and 85% right in sign). Trends between faces are barely tested. No measured case had a halogen, a precursor or a large ligand, or was on Mo or a compound.", "In all 26 whole reactions that were checked against tabulated enthalpies (of metal halides, carbonyls and RuO₄), all four methods put the way from the gaseous precursor to the film too far uphill, by a mean 1.6 to 1.9 eV a molecule (47% to 57% of the mean size). Their spread doesn't show this error, and how it's shared among the steps is unknown.", "That check is of clean faces. Among spectators only two values were checked, water's binding among O on Ru and CO's barrier to burning among O on Rh (with 0.44 of a layer, against the measured 0.5), and the mean absolute error was 0.18 eV (20% of the mean size) in rev-vdW-DF2, 0.33 (37%) in r²SCAN+rVV10, 0.18 (21%) in optB88-vdW and 0.27 (30%) in RPBE. These are too few for a pass.", "A lower arrangement may exist. A fragment that is no step's reactant has seldom had such a start.", "Of 161 random states and tops on covered faces, a search twice as long from another seed found one lower by over 0.1 eV for 29 (18%), by 1.12 eV at most, and only a higher one for 25. It found one for 1 of the 2 that had none.", "In 14 random cases with no spin in the narrower cells, VASP's r²SCAN+rVV10 gave the saddles' heights over their two ends within 0.008 eV of this program's on average (1.0% of their mean size), and 0.04 eV at worst."], "search": "The learned potential PET-MAD relaxed 56 starts, and then 80 changes to the lowest. The starts brought the free molecule down onto the layer or into a hole in it, or took its poses from the clean face, so a lower form may lie behind a barrier. Another learned potential relaxed the lowest again. DFT relaxed 5 of the proposed structures.", "reaction": "Rh(cod)Cp(g) → Rh(cod)(Cp)*", "its_energy_eV": {"covered": {"rev-vdW-DF2": -1.36, "r²SCAN+rVV10": -1.79, "optB88-vdW": -1.33, "RPBE": 0.43, "range": "2.22 eV, 181% of their mean size (0.46 eV without RPBE)", "signs": "differ, but only by RPBE's"}, "clean": {"rev-vdW-DF2": -1.54, "r²SCAN+rVV10": -1.93, "optB88-vdW": -1.51, "RPBE": 0.18}}, "rise_from_the_clean_face_eV": {"rev-vdW-DF2": 0.18, "r²SCAN+rVV10": 0.14, "optB88-vdW": 0.18, "RPBE": 0.25, "range": "0.11 eV, 59% of their mean size (0.04 eV without RPBE)", "signs": "agree"}, "in_rev-vdW-DF2": {"bonded": "C to 1 Rh (×5)", "bonded_on_the_clean_face": "C to 1 Rh (×5)", "bonds_to_the_slab_Å": {"C22–Rh(s)": [2.22], "C24–Rh(s)": [2.23], "C26–Rh(s)": [2.35], "C28–Rh(s)": [2.17], "C30–Rh(s)": [2.28]}, "own_bonds_Å": {"Rh1–C2": 2.14, "Rh1–C4": 2.12, "C2–C4": 1.42, "C4–C6": 1.51, "C6–C9": 1.54, "Rh1–C12": 2.13, "C9–C12": 1.52, "Rh1–C14": 2.12, "C12–C14": 1.42, "C14–C16": 1.51, "C2–C19": 1.52, "C16–C19": 1.54, "Rh1–C22": 2.37, "Rh1–C24": 2.36, "C22–C24": 1.47, "Rh1–C26": 2.27, "C24–C26": 1.47, "Rh1–C28": 2.4, "C26–C28": 1.48, "Rh1–C30": 2.33, "C22–C30": 1.47, "C28–C30": 1.48}, "bader_charge_e": 0.2, "bader_charges_e": {"Rh1": 0.48, "C2": -0.08, "C4": -0.08, "C6": 0.06, "C9": 0.05, "C12": -0.08, "C14": -0.07, "C16": 0.06, "C19": 0.06, "C22": -0.14, "C24": -0.13, "C26": -0.17, "C28": -0.12, "C30": -0.16}, "work_function_eV": {"the_layer_alone": 5.46, "with_it": 3.8}, "wavenumbers_cm-1": "26 29 43 58 81 83 123 154 166 174 193 250 264 291 297 308 331 372 379 441 468 472 497 513 559 673 678 700 740 758 764 777 780 793 808 824 844 855 858 861 878 907 911 943 956 961 967 982 991 992 998 1059 1071 1141 1158 1170 1201 1206 1214 1224 1229 1238 1282 1287 1308 1312 1316 1319 1353 1355 1418 1426 1440 1450 1454 1469 2900 2902 2952 2959 2962 2966 2988 2995 3006 3008 3023 3026 3042 3090 3093 3097 3104", "to_the_nearest_spectators_Å": ["H27–H(l) 2.99", "H31–H(l) 3.01", "H29–H(l) 3.02"], "structure_Å": "Rh1 0.00 0.00 4.11; C2 -1.17 0.96 5.62; H3 -1.85 1.64 5.10; C4 -1.48 -0.42 5.56; H5 -2.40 -0.70 5.03; C6 -0.99 -1.46 6.54; H7 -1.20 -2.45 6.11; H8 -1.56 -1.41 7.49; C9 0.52 -1.34 6.82; H10 0.92 -2.33 7.08; H11 0.72 -0.69 7.68; C12 1.28 -0.81 5.61; H13 1.93 -1.53 5.10; C14 1.58 0.56 5.41; H15 2.45 0.79 4.78; C16 1.15 1.69 6.31; H17 1.80 1.74 7.21; H18 1.31 2.63 5.76; C19 -0.33 1.60 6.72; H20 -0.72 2.60 6.93; H21 -0.45 1.02 7.65; C22 -0.74 1.06 2.13; H23 -1.33 1.92 2.44; C24 0.73 1.04 2.12; H25 1.35 1.88 2.43; C26 1.15 -0.37 2.19; H27 2.16 -0.72 2.40; C28 -0.04 -1.24 2.06; H29 -0.06 -2.25 2.48; C30 -1.20 -0.33 2.15; H31 -2.21 -0.66 2.40; Rh(s) -1.38 0.56 0.06; Rh(s) 1.35 0.56 0.04; Rh(s) -0.01 -1.78 -0.05; H(l) 4.03 -2.55 0.95; H(l) -4.05 -2.55 0.95; H(l) -0.03 -4.85 0.95"}, "run_times": ["a search for a fragment's layers with the learned potential PET-MAD (137 atoms): 1,607 s on 16 vCPUs (AMD EPYC).", "anneals by molecular dynamics, and relaxations with a learned potential, and not DFT (116 atoms): 69 s on one shared H100.", "relaxations with a learned potential, and not DFT, 2 runs (116 to 147 atoms): 1 to 2 s each on one shared H100.", "rev-vdW-DF2 relaxation of a slab in our DFT code, 9 runs (116 to 147 atoms): 57 to 3,905 s each on 16 vCPUs (AMD EPYC, Intel Xeon).", "rev-vdW-DF2 single point on a slab in our DFT code, with a search for lower electronic states, 4 runs (116 to 147 atoms): 74 to 1,194 s each on 16 vCPUs (AMD EPYC).", "a search for a fragment's poses with the learned potential PET-MAD (131 atoms): 1,422 s on 16 vCPUs (AMD EPYC).", "a search for a fragment's poses among spectators with the learned potential PET-MAD (147 atoms): 1,070 s on 16 vCPUs (AMD EPYC).", "r²SCAN+rVV10 single point on a slab in our DFT code, with a search for lower electronic states, 2 runs (116 to 147 atoms): 533 to 538 s each on 16 vCPUs (AMD EPYC).", "optB88-vdW single point on a slab in our DFT code, with a search for lower electronic states, 2 runs (116 to 147 atoms): 119 to 311 s each on 16 vCPUs (AMD EPYC, Intel Xeon).", "RPBE single point on a slab in our DFT code, with a search for lower electronic states, 2 runs (116 to 147 atoms): 92 to 121 s each on 16 vCPUs (AMD EPYC).", "rev-vdW-DF2 force constants of an adsorbate by finite differences in our DFT code, 6 runs (147 atoms): 1,223 to 4,806 s each on 16 vCPUs (AMD EPYC, Intel Xeon)."]}